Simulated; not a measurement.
{"formula": "Li4Ca3Si2N6", "space_group": "C2/m", "property": "relaxed structure and formation energy", "method": {"name": "r²SCAN", "program": "dft", "known_error": "On compounds other than oxides and halides in our tests, it missed measured formation enthalpies by 0.06 eV per atom and volumes by 1.6% on average. Its competing phases and elements may have used any of our builds. Put on one zero, their energies agreed within 0.13 meV per atom in nine of ten, but about one magnetic run in fifty ended in another state."}, "notes": ["A learned potential took the relaxation's first steps, and DFT finished it. No distortion of lower symmetry was looked for, except any that an order of spins or orbitals brings, so the crystal may be unstable against one.", "The hull is built from a list of measured and predicted phases of these elements, in the same method. Most of those were relaxed by a learned potential and then loosely by DFT, which in a few left the potential's cell as it was.", "A label such as Ca1 counts that element's sites, in the structure's order.", "The formation energy is relative to bcc Li, fcc Ca, diamond Si and N₂ molecules.", "Our list of phases has no other structure of this formula, so none was compared.", "The gap in r²SCAN is typically 20 to 30% too narrow, by our tests."], "structure": {"cell": {"a": 5.775, "b": 9.679, "c": 5.958, "beta": 90.55}, "sites": [["Li", "8j", 0.1394, 0.3244, 0.8744], ["Ca", "2a", 0, 0, 0], ["Ca", "4h", 0, 0.1855, 0.5], ["Si", "4i", 0.3818, 0, 0.6693], ["N", "4i", 0.3071, 0, 0.3676], ["N", "8j", 0.2146, 0.3506, 0.2093]], "relaxed_in": "r²SCAN", "before_relaxation": {"source": "a calculated one from the Materials Project", "space_group": "C2/m", "cell": {"a": 5.819, "b": 9.755, "c": 5.999, "beta": 90.49}, "sites": [["Li", "8j", 0.1395, 0.3245, 0.8737], ["Ca", "2a", 0, 0, 0], ["Ca", "4h", 0, 0.1848, 0.5], ["Si", "4i", 0.381, 0, 0.6692], ["N", "4i", 0.3075, 0, 0.3671], ["N", "8j", 0.2156, 0.3507, 0.2092]]}}, "values": {"formation_energy_eV_per_atom": -1.159, "energy_above_hull_meV_per_atom": 0, "cohesive_energy_eV_per_atom": 4.53, "band_gap_eV": 2.77, "gap_is_direct": false, "least_direct_gap_eV": 2.83, "density_g_per_cm3": 2.87, "volume_Å3_per_atom": 11.1, "magnetic_order": "none", "dimensions_of_bonding": 3, "is_polar": false, "nearest_neighbours_Å": {"Si–N": 1.71, "Li–N": 1.96, "Ca–N": 2.4}, "neighbours": {"Li": "4 N at 1.96 to 2.25 Å and 1 Li at 2.21 Å [LiN₄, with angles of 84 to 120°]", "Ca1": "6 N (4 at 2.53 and 2 at 2.81 Å) and 4 Li at 2.79 Å [CaN₆ octahedron, uneven bonds, angles 70 to 110°]", "Ca2": "6 N (2 at 2.40, 2 at 2.65 and 2 at 2.67 Å) [2 more N at 3.33 Å]", "Si": "4 N (2 at 1.71, 1 at 1.81 and 1 at 1.84 Å) and 1 Si at 2.45 Å [SiN₄ tetrahedron, angles 96 to 115°]", "N1": "2 Si at 1.81 and 1.84 Å (84° apart), 2 Li at 2.25 Å and 3 Ca (2 at 2.65 and 1 at 2.81 Å)", "N2": "1 Si at 1.71 Å, 3 Li (1 at 1.96, 1 at 2.05 and 1 at 2.12 Å) and 3 Ca (1 at 2.40, 1 at 2.53 and 1 at 2.67 Å)"}, "shortest_distances_of_other_pairs_Å": {"Li–Si": 2.56, "Li–Ca": 2.72, "Ca–Si": 2.97, "Ca–Ca": 3.15}, "lowest_mixture_of_other_formulas": [{"formula": "Ca5Si2N6", "space_group": "C2/c", "share_of_atoms": 0.52, "formation_energy_eV_per_atom": -1.348, "structure_is_from": "the Materials Project"}, {"formula": "Li5SiN3", "space_group": "C2/m", "share_of_atoms": 0.48, "formation_energy_eV_per_atom": -0.896, "structure_is_from": "our own calculations"}], "energy_above_that_mixture_meV_per_atom": -28}, "notes_on_the_results": {"notes": ["Through its 4 N, Li shares edges with 2 Li, 3 Ca and 1 Si, and corners with 3 Li (Li–N–Li 98 to 105°), 6 Ca and 3 Si. Through its 6 N, Ca1 shares edges with 4 Li, 4 Ca and 2 Si, and corners with 8 Li, 4 Ca (Ca–N–Ca 166°) and 4 Si. Through its 6 N, Ca2 shares edges with 4 Li, 5 Ca and 2 Si, and corners with 8 Li, 2 Ca (Ca–N–Ca 166°) and 4 Si. Through its 4 N, Si shares edges with 2 Li, 3 Ca and 1 Si, and corners with 6 Li and 6 Ca.", "The relaxed crystal is itself among the listed phases, one from the Materials Project, and the Materials Project or the COD lists a sample in its space group.", "No moments survive from a start with parallel spins.", "The band gap is indirect, from a point near k = (0.28, 1, 0.41) to the zone-boundary point k = (0, 1, 0). The least direct gap lies at the zone-boundary point k = (0, 1, 0). Here k is in the reciprocal axes of the conventional cell."]}, "run_times": {"relaxation_and_ground_state": ["r²SCAN single point (15 atoms, 60 k-points, spin-polarised): 12 s on 4 vCPUs (AMD EPYC).", "r²SCAN single point (15 atoms, 240 k-points): 8 s on 16 vCPUs (AMD EPYC).", "r²SCAN relaxation (15 atoms, 60 k-points, 6 steps): 7 s on 16 vCPUs (AMD EPYC).", "r²SCAN single point with band energies (15 atoms, 60 k-points, bands at 111 k-points): 8 s on 16 vCPUs (AMD EPYC).", "r²SCAN single point with band energies, 2 runs (15 atoms, 60 k-points): 10 s (bands at 10 k-points) and 11 s (bands at 24 k-points) on 4 vCPUs (AMD EPYC).", "Together these used 8.3 vCPU-minutes."]}}